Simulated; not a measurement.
{"formula": "BaMg2Sb2", "space_group": "P-3m1", "property": "band gap", "method": {"name": "HSE06, without phonons or spin–orbit coupling, but for the values that name the coupling", "program": "dft", "known_error": "In our tests on 150 semiconductors to which it gave 1 to 4 eV, HSE06 missed the measured gap by 0.3 eV on average, and was up to about 1 eV too narrow in ionic ones."}, "notes": ["HSE06's band edges were sought on its k-mesh, at points where the ground state's bands lie at or near their edges, and where its own levels pointed to a narrower gap. So a place that symmetry doesn't fix is usually taken from those bands, and is only rough.", "The change that spin–orbit coupling makes to the gap is from HSE06 made self-consistent with it.", "In our tests on 16 gaps under 4 eV, HSE06 with the coupling was 0.2 eV narrower than measured on average, and it can be 1 eV narrower in an ionic crystal.", "Coordinates of k are in the reciprocal axes of the conventional cell."], "caution": "The crystal's structure or ground state is in some doubt; see the notes after the results.", "values": {"band_gap_eV": 1.36, "gap_type": "indirect", "valence_top_at": "Γ", "conduction_bottom_at": "M", "least_direct_gap_eV": 2.15, "least_direct_gap_at": "near k = (0, 0, 0.1)", "band_gap_with_spin_orbit_eV": 1.14, "least_direct_gap_with_spin_orbit_eV": 1.92}, "structure": {"cell": {"a": 4.773, "c": 8.144}, "sites": [["Ba", "1a", 0, 0, 0], ["Mg", "2d", "1/3", "2/3", 0.3764], ["Sb", "2d", "1/3", "2/3", 0.7315]], "relaxed_in": "r²SCAN+rVV10", "starting_structure": "a measured one from the Crystallography Open Database"}, "ground_state": {"method": "r²SCAN+rVV10", "program": "dft", "energy_above_hull_meV_per_atom": 0, "band_gap_eV": 1.16, "band_gap_with_spin_orbit_eV": 0.95, "magnetic_order": "none"}, "notes_on_the_results": {"notes": ["The remaining notes are on the crystal's structure and ground state.", "Learned potentials relaxed some other structures of this formula and put them higher, and DFT didn't calculate them, so one may still be lower."]}, "run_times": {"this_property": ["HSE06 single point with band energies, 2 runs (5 atoms): 10 s (36 k-points, bands at 1 k-point) and 38 s (144 k-points, bands at 2 k-points) on 16 vCPUs (AMD EPYC).", "HSE06+SOC single point with band energies (5 atoms, 36 k-points, bands at 1 k-point): 82 s on 16 vCPUs (Intel Xeon).", "Together these used 35 vCPU-minutes."]}}